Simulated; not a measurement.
{"formula": "Zr2Pd2CuAgIn2", "space_group": "P-4m2", "property": "Bader charges", "method": {"name": "r²SCAN, with Bader's analysis of the density", "program": "our DFT code", "known_error": "In our tests on over 100 crystals, our DFT code's and VASP's mean charges of an element differed by 0.01 e in the median, and by about 0.3 e at most, in perchlorates, where our DFT code's match a calculation with all the electrons."}, "notes": ["Sites are numbered by element in the order of the structure's list, and are given only where an element's atoms differ by 0.05 e or more.", "A Bader charge is not an oxidation state: in a salt it's usually smaller, and in an alloy it also counts how the atoms share the space.", "Our own script averages the atoms' charges, and gives any maximum of the density on a bond between two like atoms of a non-metal or metalloid to those atoms.", "Electrons between the atoms, as in an electride, count as an atom's unless the density has a maximum there."], "values": {"mean_charges_e": {"Zr": 1.59, "Pd": -1.14, "Cu": -0.55, "Ag": -0.63, "In": 0.14}, "charges_of_unlike_sites_e": {"Pd1": -1.18, "Pd2": -1.1}, "mean_basin_volumes_Å3": {"Zr": 14.3, "Pd": 20.8, "Cu": 15.9, "Ag": 19.2, "In": 18.5}}, "structure": {"cell": {"a": 4.628, "c": 6.647}, "sites": [["Zr", "2g", 0, 0.5, 0.2388], ["Pd", "1a", 0, 0, 0], ["Pd", "1c", 0.5, 0.5, 0.5], ["Cu", "1b", 0.5, 0.5, 0], ["Ag", "1d", 0, 0, 0.5], ["In", "2g", 0, 0.5, 0.7558]], "relaxed_in": "r²SCAN", "starting_structure": "a calculated one from the Open Quantum Materials Database"}, "ground_state": {"method": "r²SCAN", "program": "our DFT code", "energy_above_hull_meV_per_atom": 19, "magnetic_order": "none"}, "run_times": {"this_property": ["Our DFT code, r²SCAN single point with Bader charges (8 atoms, 640 k-points): 42 s on 4 vCPUs (AMD EPYC)."]}}